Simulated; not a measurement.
{"material": "amorphous SiO₂/largely crystalline HfO₂ with an oxide layer of 75% Y and 25% Rb", "family": "dipole layers between amorphous silica and largely crystalline hafnia", "design": {"dopant": "Y", "codopant": "Rb", "share": 25}, "added_cations_1e14_per_cm2": {"Rb": 1.81, "Y": 5.44}, "method": "Learned potentials made this structure. NEP89 quenched the two films, and PET-MAD relaxed them, and then, with every mass set to 25 u, melted the middle of the stack at 5000 K, held it at 3200 K for 4.5 ps, cooled it to 1400 K in 9 ps and then to 100 K, and relaxed it. r²SCAN at 500 eV (PAW, Γ point, dipole correction) then relaxed it for up to 12 steps, towards 0.12 eV/Å. Atoms tagged 0 stayed where the potentials put them, and those tagged 2 moved as one body. The undoped stacks' and crystalline oxides' values were calculated beforehand in the DFT code, with the same PAW files. A threshold shift is the vacuum step of a blank, which is the same stack with a layer of HfO₂, less this stack's.", "check_against_measurements": "This method missed its check: for six elements, differences between mean shifts were 0.32 V off, where 0.25 was allowed and predicting no change gives 0.44. That supports a large change's direction, and not its size. The other quantities are unchecked. No measured shift was compared for Rb. Measured with Y alone, in other stacks: −0.14 V for 0.1 nm of its oxide, and −0.22 V for 0.7 nm (Zheng et al., IEEE Transactions on Electron Devices, 2022).", "limits": "There is no silicon channel, gate metal or fixed charge, and the layer was put at the interface by hand. The potentials have no explicit long-range electrostatics. PET-MAD's energies favour large dipoles more than r²SCAN's do, so it probably exaggerates differences between layers. The slab's free faces can set its gap. The melt's height is fixed by an assumed volume for each oxide, which the added thickness mostly repeats.", "note": "This is one small glass. Its step scatters from glass to glass by 0.6 to 1.2 V, depending on the layer, so only the mean of many is a prediction. A state's shares are as the DFT code divides it among the atoms, and another division would give other shares.", "zero_of_the_shifts": "The blank only adds HfO₂ to HfO₂, which should shift nothing, yet its vacuum step lies 0.26 ± 0.05 V from that of the stack with no layer, for an unknown cause. So the zero of these shifts is unsure by about that much, and those from the blank were mostly more negative than the measured ones.", "threshold_shift_of_all_cells_V": {"mean": -1.014, "standard_error": 0.09, "cells": 125, "mean_from_the_stack_with_no_layer": -0.749}, "r2SCAN": {"vacuum_step_hafnia_less_silica_eV": -1.082, "slab_gap_eV": 4.184, "highest_filled_state_shares": {"O": 0.95, "Si": 0.0, "Hf": 0.05, "Y": 0.0, "Rb": 0.0}, "lowest_empty_state_shares": {"O": 0.57, "Si": 0.03, "Hf": 0.29, "Y": 0.08, "Rb": 0.04}, "threshold_shift_V": -0.845, "largest_force_left_eV_per_angstrom": 0.115, "dopants": {"Rb": {"effective_coordination_number": 5.43, "oxygen_bond_angstrom": 2.849, "share_of_its_oxygens_on_Si": 0.64, "share_of_its_oxygens_on_Hf": 0.36}, "Y": {"effective_coordination_number": 5.53, "oxygen_bond_angstrom": 2.281, "share_of_its_oxygens_on_Si": 0.3, "share_of_its_oxygens_on_Hf": 0.65}}, "Si_O_Si_bridges": 45, "oxygens_on_one_Si": 7, "O_O_bonds": 0}, "structure_from_the_learned_potentials": {"cell_angstrom": [10.5, 10.5, 29.0], "elements": "O O O O Si O O Si Si Si O O Si O O O O Si Si O O O O O Si Si O Si O O O O O Si Si Si O Si Si Si Si O O O O O O Si O O O O O O O O O O Si Si Si O O Si O O Si O O O Si O O O O O Hf O O Hf O O O O Hf O O O O O O O Hf O Hf O Hf O O Hf O O Hf Hf Hf Hf O Hf Hf O O Hf O O Hf O O O O O O Hf Hf O Hf O O O O O Hf Hf Hf O O Hf O Hf O O Hf O O O Y Y Y Y O O O O O O Rb O Y O O O Y Rb", "tags": "101101000001100010010001011001010111111110001101100101011110111010010001211112222122122111112211122211121112211212122121211121121212222212211222111111111111111111", "positions_angstrom": [[1.86, 4.86, 10.221], [8.428, 9.501, 7.326], [1.347, 2.621, 9.363], [0.964, 6.777, 12.745], [6.46, 1.243, 5.85], [8.848, 8.934, 12.041], [7.334, 5.438, 5.567], [0.918, 10.482, 6.364], [5.293, 10.36, 8.095], [8.407, 6.592, 6.025], [3.147, 2.494, 5.933], [8.969, 5.878, 12.778], [8.734, 9.385, 10.508], [2.041, 4.934, 5.903], [6.105, 4.55, 7.817], [6.341, 0.931, 7.442], [5.162, 10.31, 9.739], [0.314, 2.493, 8.177], [7.405, 8.448, 8.022], [1.786, 10.404, 10.076], [0.814, 1.424, 7.086], [8.409, 8.034, 5.195], [5.873, 8.886, 7.633], [4.949, 5.349, 9.982], [0.693, 5.272, 6.771], [5.116, 10.459, 11.35], [5.861, 1.344, 11.783], [3.574, 0.929, 5.978], [9.287, 2.164, 8.57], [5.12, 2.741, 9.643], [3.861, 0.274, 7.454], [3.592, 0.102, 11.96], [2.281, 0.068, 5.466], [1.096, 9.177, 9.215], [2.524, 6.57, 13.221], [10.384, 5.752, 12.026], [6.354, 6.176, 12.278], [1.2, 6.228, 9.608], [8.829, 2.024, 10.127], [7.482, 5.899, 13.471], [2.047, 0.582, 11.547], [7.872, 6.982, 7.517], [10.147, 10.115, 5.416], [5.003, 0.852, 5.18], [5.704, 9.409, 12.434], [1.806, 7.775, 9.744], [0.218, 3.897, 7.436], [6.011, 2.734, 11.004], [2.098, 2.234, 11.639], [9.927, 5.966, 6.0], [1.153, 6.205, 7.998], [7.376, 7.182, 14.504], [7.592, 0.254, 5.19], [2.707, 8.064, 13.825], [3.555, 4.084, 7.944], [8.401, 0.504, 10.488], [3.698, 6.067, 12.21], [7.552, 2.964, 10.584], [1.108, 3.356, 10.851], [6.264, 4.364, 6.185], [5.08, 5.43, 11.599], [10.079, 9.115, 9.7], [10.272, 6.214, 10.466], [4.898, 4.13, 8.857], [10.055, 2.572, 11.006], [6.743, 2.852, 5.735], [3.355, 4.049, 6.318], [0.601, 4.305, 12.231], [0.94, 9.397, 7.568], [4.732, 4.597, 5.63], [8.635, 9.6, 5.717], [7.566, 8.623, 9.639], [4.58, 9.511, 22.005], [5.549, 5.22, 16.85], [9.191, 10.043, 14.949], [6.066, 4.321, 19.62], [9.618, 4.122, 18.375], [7.349, 0.765, 23.764], [2.051, 9.509, 21.798], [0.809, 2.511, 23.387], [7.348, 7.767, 23.776], [8.24, 5.554, 17.842], [7.348, 4.26, 23.771], [4.905, 4.265, 23.813], [5.88, 0.72, 16.558], [4.905, 7.759, 23.816], [4.584, 2.513, 22.0], [8.472, 7.693, 20.213], [3.834, 0.802, 15.507], [8.662, 4.495, 20.192], [3.351, 4.245, 20.086], [9.45, 9.516, 18.286], [6.054, 2.512, 23.393], [9.827, 9.511, 22.008], [4.589, 4.128, 18.274], [3.443, 7.692, 20.122], [6.896, 2.097, 19.714], [4.906, 0.764, 23.816], [7.3, 6.02, 21.815], [6.052, 9.511, 23.396], [1.013, 7.64, 16.123], [6.392, 7.802, 18.731], [2.572, 0.692, 17.212], [0.803, 6.012, 23.389], [1.986, 2.552, 19.624], [4.087, 9.665, 19.601], [6.077, 9.548, 15.342], [3.465, 7.762, 22.284], [6.048, 6.012, 23.396], [0.861, 1.53, 18.344], [2.243, 9.548, 18.484], [8.712, 7.763, 22.298], [3.141, 2.636, 17.916], [7.298, 9.513, 21.811], [7.37, 6.024, 19.664], [4.582, 6.014, 21.996], [10.161, 4.265, 23.818], [9.635, 3.416, 16.494], [2.102, 7.765, 23.762], [8.404, 0.777, 20.219], [9.828, 6.015, 22.003], [2.182, 6.043, 19.701], [7.677, 9.478, 19.51], [3.231, 0.876, 20.166], [3.468, 4.263, 22.281], [3.067, 5.667, 17.858], [8.319, 2.566, 18.388], [2.055, 2.514, 21.798], [4.212, 7.853, 16.007], [2.102, 4.259, 23.756], [2.73, 6.649, 16.151], [3.47, 0.762, 22.282], [8.716, 4.264, 22.296], [10.162, 0.763, 23.816], [9.831, 2.515, 22.004], [0.807, 9.509, 23.388], [0.896, 4.275, 19.344], [8.719, 0.763, 22.293], [2.102, 0.76, 23.752], [7.292, 10.47, 17.698], [0.619, 8.652, 17.864], [2.052, 6.018, 21.803], [10.159, 7.76, 23.82], [7.304, 2.518, 21.81], [4.211, 9.536, 14.225], [0.533, 9.179, 14.29], [7.59, 9.26, 13.734], [6.231, 7.372, 16.573], [4.406, 10.327, 17.76], [2.622, 5.558, 14.507], [5.764, 2.485, 17.79], [5.901, 0.239, 19.875], [0.69, 7.006, 18.912], [5.346, 3.85, 11.998], [3.497, 3.033, 13.923], [7.279, 4.549, 14.29], [7.35, 3.803, 16.314], [1.169, 0.044, 12.78], [1.067, 10.334, 16.184], [7.319, 1.744, 15.62], [9.272, 0.905, 16.932], [9.472, 2.512, 13.675]]}, "structure_after_r2SCAN": {"cell_angstrom": [10.5, 10.5, 29.0], "elements": "O O O O Si O O Si Si Si O O Si O O O O Si Si O O O O O Si Si O Si O O O O O Si Si Si O Si Si Si Si O O O O O O Si O O O O O O O O O O Si Si Si O O Si O O Si O O O Si O O O O O Hf O O Hf O O O O Hf O O O O O O O Hf O Hf O Hf O O Hf O O Hf Hf Hf Hf O Hf Hf O O Hf O O Hf O O O O O O Hf Hf O Hf O O O O O Hf Hf Hf O O Hf O Hf O O Hf O O O Y Y Y Y O O O O O O Rb O Y O O O Y Rb", "tags": "101101000001100010010001011001010111111110001101100101011110111010010001211112222122122111112211122211121112211212122121211121121212222212211222111111111111111111", "positions_angstrom": [[1.877, 4.866, 10.229], [8.428, 9.501, 7.326], [1.372, 2.64, 9.334], [0.858, 6.768, 12.59], [6.46, 1.243, 5.85], [8.911, 8.893, 12.041], [7.334, 5.438, 5.567], [0.918, 10.482, 6.364], [5.293, 10.36, 8.095], [8.407, 6.592, 6.025], [3.147, 2.494, 5.933], [8.884, 5.825, 12.62], [8.755, 9.354, 10.508], [2.041, 4.934, 5.903], [6.105, 4.55, 7.817], [6.341, 0.931, 7.442], [5.164, 10.327, 9.722], [0.314, 2.493, 8.177], [7.405, 8.448, 8.022], [1.806, 10.418, 10.012], [0.814, 1.424, 7.086], [8.409, 8.034, 5.195], [5.873, 8.886, 7.633], [4.933, 5.363, 9.94], [0.693, 5.272, 6.771], [5.099, 10.464, 11.324], [5.843, 1.34, 11.785], [3.574, 0.929, 5.978], [9.287, 2.164, 8.57], [5.14, 2.74, 9.633], [3.861, 0.274, 7.454], [3.574, 0.1, 11.918], [2.281, 0.068, 5.466], [1.108, 9.169, 9.202], [2.417, 6.522, 13.058], [10.301, 5.705, 11.905], [6.288, 6.219, 12.221], [1.205, 6.214, 9.594], [8.838, 1.985, 10.123], [7.437, 5.87, 13.368], [2.045, 0.596, 11.484], [7.872, 6.982, 7.517], [10.147, 10.115, 5.416], [5.003, 0.852, 5.18], [5.666, 9.365, 12.353], [1.801, 7.764, 9.751], [0.218, 3.897, 7.436], [6.022, 2.726, 10.998], [2.13, 2.245, 11.603], [9.927, 5.966, 6.0], [1.153, 6.205, 7.998], [7.393, 7.137, 14.408], [7.592, 0.254, 5.19], [2.601, 8.02, 13.617], [3.555, 4.084, 7.944], [8.402, 0.467, 10.497], [3.647, 6.039, 12.119], [7.573, 2.928, 10.604], [1.118, 3.343, 10.827], [6.264, 4.364, 6.185], [5.048, 5.431, 11.548], [10.096, 9.103, 9.695], [10.224, 6.142, 10.34], [4.898, 4.13, 8.857], [10.095, 2.49, 10.975], [6.743, 2.852, 5.735], [3.355, 4.049, 6.318], [0.539, 4.285, 12.165], [0.94, 9.397, 7.568], [4.732, 4.597, 5.63], [8.635, 9.6, 5.717], [7.584, 8.603, 9.64], [4.544, 9.359, 21.735], [5.495, 5.062, 16.616], [9.144, 10.007, 14.815], [6.019, 4.201, 19.368], [9.58, 4.027, 18.127], [7.313, 0.612, 23.495], [2.015, 9.357, 21.529], [0.773, 2.359, 23.117], [7.312, 7.615, 23.506], [8.192, 5.433, 17.588], [7.312, 4.108, 23.501], [4.869, 4.113, 23.543], [5.822, 0.611, 16.36], [4.869, 7.607, 23.546], [4.548, 2.361, 21.73], [8.442, 7.538, 19.946], [3.815, 0.717, 15.322], [8.63, 4.366, 19.93], [3.309, 4.096, 19.832], [9.364, 9.364, 18.04], [6.018, 2.36, 23.124], [9.791, 9.358, 21.738], [4.531, 3.987, 18.044], [3.399, 7.524, 19.858], [6.851, 1.923, 19.456], [4.871, 0.612, 23.546], [7.264, 5.868, 21.546], [6.016, 9.359, 23.127], [0.858, 7.532, 15.814], [6.337, 7.669, 18.493], [2.531, 0.551, 17.002], [0.768, 5.86, 23.12], [1.935, 2.416, 19.376], [4.019, 9.504, 19.357], [5.99, 9.377, 15.235], [3.43, 7.609, 22.014], [6.012, 5.86, 23.127], [0.813, 1.371, 18.12], [2.194, 9.372, 18.235], [8.677, 7.611, 22.028], [3.08, 2.508, 17.662], [7.262, 9.361, 21.542], [7.321, 5.888, 19.409], [4.547, 5.861, 21.727], [10.125, 4.113, 23.548], [9.605, 3.28, 16.267], [2.066, 7.613, 23.493], [8.369, 0.635, 19.952], [9.793, 5.863, 21.734], [2.123, 5.897, 19.438], [7.63, 9.328, 19.269], [3.169, 0.731, 19.89], [3.433, 4.111, 22.012], [3.017, 5.496, 17.612], [8.259, 2.474, 18.134], [2.019, 2.362, 21.529], [4.071, 7.67, 15.777], [2.066, 4.106, 23.486], [2.552, 6.523, 15.974], [3.435, 0.61, 22.012], [8.681, 4.112, 22.026], [10.126, 0.611, 23.546], [9.795, 2.363, 21.734], [0.771, 9.357, 23.119], [0.848, 4.143, 19.114], [8.683, 0.611, 22.024], [2.066, 0.607, 23.483], [7.245, 10.443, 17.528], [0.544, 8.572, 17.549], [2.017, 5.866, 21.533], [10.124, 7.608, 23.55], [7.268, 2.365, 21.54], [4.125, 9.422, 14.102], [0.401, 9.058, 14.001], [7.523, 9.239, 13.665], [6.116, 7.229, 16.353], [4.357, 10.17, 17.529], [2.456, 5.478, 14.318], [5.702, 2.349, 17.573], [5.837, 0.092, 19.652], [0.714, 6.874, 18.523], [5.353, 3.863, 11.959], [3.54, 3.012, 13.877], [7.22, 4.502, 14.142], [7.293, 3.672, 16.129], [1.117, 0.045, 12.661], [1.054, 10.172, 15.956], [7.224, 1.626, 15.361], [9.227, 0.82, 16.746], [9.433, 2.437, 13.564]]}, "run_times": ["melt and quench of 2 cells with the learned potential PET-MAD, 64 runs (162 atoms): 2,376 to 4,956 s each on 4 vCPUs (AMD EPYC, Intel Xeon).", "r²SCAN relaxation, 126 runs (162 atoms): 130 to 880 s each on 16 vCPUs (AMD EPYC, Intel Xeon).", "HSE06 single point, 4 runs (162 atoms): 788 to 1,684 s each on 16 vCPUs (Intel Xeon)."]}